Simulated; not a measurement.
{"formula": "Ba3Ga2As4", "space_group": "C2/c", "property": "relaxed structure and formation energy", "method": {"name": "r²SCAN+rVV10", "program": "dft", "known_error": "On compounds with a large volume per atom in our tests, it missed measured formation enthalpies by 0.06 eV per atom and volumes by 1.7% on average. Its competing phases and elements may have used any of our builds. Put on one zero, their energies agreed within 0.13 meV per atom in nine of ten, but about one magnetic run in fifty ended in another state."}, "notes": ["A learned potential took the relaxation's first steps, and DFT finished it. No distortion of lower symmetry was looked for, except any that an order of spins or orbitals brings, so the crystal may be unstable against one.", "The hull is built from a list of measured and predicted phases of these elements, in the same method. Most of those were relaxed by a learned potential and then loosely by DFT, which in a few left the potential's cell as it was.", "A label such as Ba1 counts that element's sites, in the structure's order.", "The formation energy is relative to bcc Ba, α-Ga and grey As.", "Our list of phases has no other structure of this formula, so none was compared.", "The gap in r²SCAN+rVV10 is typically 20 to 30% too narrow, by our tests."], "values": {"formation_energy_eV_per_atom": -1.075, "energy_above_hull_meV_per_atom": 12, "cohesive_energy_eV_per_atom": 3.85, "band_gap_eV": 1.14, "gap_is_direct": false, "least_direct_gap_eV": 1.2, "density_g_per_cm3": 5.28, "volume_Å3_per_atom": 29.76, "magnetic_order": "none", "dimensions_of_bonding": 3, "is_polar": false, "nearest_neighbours_Å": {"Ga–As": 2.5, "Ba–As": 3.23}, "neighbours": {"Ba1": "6 As (2 at 3.23, 2 at 3.25 and 2 at 3.31 Å) [BaAs₆ octahedron, angles 75 to 106°]", "Ba2": "6 As at 3.23 to 3.95 Å and 2 Ga at 3.52 and 3.83 Å [1 more As at 4.19 Å]", "Ga": "4 As (1 at 2.50, 1 at 2.51 and 2 at 2.53 Å) [GaAs₄ tetrahedron, angles 102 to 118°]", "As1": "2 Ga at 2.53 Å (78° apart) and 5 Ba at 3.31 to 3.95 Å", "As2": "2 Ga at 2.50 and 2.51 Å (125° apart) and 4 Ba (2 at 3.23, 1 at 3.24 and 1 at 3.25 Å)"}, "shortest_distances_of_other_pairs_Å": {"Ga–Ga": 3.19}, "lowest_mixture_of_other_formulas": [{"formula": "Ba7Ga4As9", "space_group": "Pmmn", "share_of_atoms": 0.889, "formation_energy_eV_per_atom": -1.121, "structure_is_from": "the Materials Project"}, {"formula": "BaGa2As2", "space_group": "P2_1/c", "share_of_atoms": 0.111, "formation_energy_eV_per_atom": -0.814, "structure_is_from": "the Materials Project"}], "energy_above_that_mixture_meV_per_atom": 12}, "structure": {"cell": {"a": 13.88, "b": 10.774, "c": 7.183, "beta": 94.09}, "sites": [["Ba", "4e", 0, 0.1028, 0.25], ["Ba", "8f", 0.131, 0.3743, 0.5767], ["Ga", "8f", 0.203, 0.1206, 0.9343], ["As", "8f", 0.1205, 0.3174, 0.0319], ["As", "8f", 0.1628, 0.0771, 0.596]], "relaxed_in": "r²SCAN+rVV10", "before_relaxation": {"source": "a guess, made by putting other elements into another crystal's structure, and relaxing or resizing it with learned potentials", "space_group": "C2/c", "cell": {"a": 14.195, "b": 10.863, "c": 7.049, "beta": 91.47}, "sites": [["Ba", "4e", 0, 0.1042, 0.25], ["Ba", "8f", 0.1293, 0.3739, 0.5587], ["Ga", "8f", 0.204, 0.1206, 0.9321], ["As", "8f", 0.1231, 0.3199, 0.0304], ["As", "8f", 0.1604, 0.0782, 0.5922]]}}, "notes_on_the_results": {"notes": ["Through its 6 As, Ba1 shares faces with 2 Ba, edges with 2 Ba and 4 Ga, and corners with 10 Ba (Ba–As–Ba 106 to 152°) and 4 Ga. Through its 6 As, Ba2 shares a face with 1 Ba, edges with 6 Ba and 3 Ga, and corners with 7 Ba (Ba–As–Ba 106 to 160°) and 6 Ga. Through its 4 As, Ga shares edges with 5 Ba and 1 Ga, and corners with 8 Ba and 2 Ga (Ga–As–Ga 125°).", "No moments survive from a start with parallel spins.", "The band gap is indirect, from Γ to a point near k = (0.45, 0, 0.01). At their nearest, the two edges' k-points lie 0.20 Å⁻¹ apart. The least direct gap lies at Γ. Here k is in the reciprocal axes of the conventional cell."]}, "run_times": {"relaxation_and_ground_state": ["The learned potential PET-MAD, first guess at the structure, which DFT may not use (18 atoms): 16 s on 4 vCPUs (AMD EPYC).", "r²SCAN+rVV10 single point, 2 runs (18 atoms): 13 s (24 k-points, spin-polarised) and 14 s (80 k-points) on 16 vCPUs (AMD EPYC).", "r²SCAN+rVV10 relaxation (18 atoms, 24 k-points, 5 steps): 16 s on 16 vCPUs (AMD EPYC).", "r²SCAN+rVV10 single point with band energies, 2 runs (18 atoms, 24 k-points): 14 s (bands at 27 k-points) and 17 s (bands at 50 k-points) on 16 vCPUs (AMD EPYC).", "Together these used 21 vCPU-minutes."]}}